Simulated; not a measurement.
{"formula": "SiP", "space_group": "Cmc2_1", "property": "relaxed structure and ground state", "method": {"name": "r²SCAN+rVV10", "program": "dft", "in_general": "The crystal is relaxed with density functional theory in a plane-wave PAW code, using r²SCAN+rVV10, with spin. That is r²SCAN, a meta-GGA functional, with the nonlocal rVV10 term for dispersion forces. DFT starts from a learned potential's guess (PET-MAD or PET-OMat) where that lies near the starting structure, and from the starting structure too where the guess goes far. A few collinear magnetic orders are tried wherever a moment survives, and the relaxation keeps the starting symmetry unless such an order lowers it. All this is at 0 K, for perfectly ordered crystals, without zero-point energy, spin–orbit coupling or a Hubbard U."}, "values": {"volume_Å3_per_atom": 20.78, "density_g_per_cm3": 2.36, "formation_energy_eV_per_atom": -0.172, "cohesive_energy_eV_per_atom": 4.35, "band_gap_eV": 1.41, "least_direct_gap_eV": 1.56, "magnetic_order": "none"}, "structure": {"cell": {"a": 3.518, "b": 20.508, "c": 13.827}, "sites": [["Si", "4a", 0, 0.0599, 0], ["Si", "4a", 0, 0.1707, 0.0416], ["Si", "4a", 0, 0.2021, 0.6129], ["Si", "4a", 0, 0.205, 0.4438], ["Si", "4a", 0, 0.4326, 0.9288], ["Si", "4a", 0, 0.4356, 0.0981], ["P", "4a", 0, 0.0004, 0.6401], ["P", "4a", 0, 0.1138, 0.3521], ["P", "4a", 0, 0.2311, 0.9018], ["P", "4a", 0, 0.3106, 0.6423], ["P", "4a", 0, 0.3444, 0.1897], ["P", "4a", 0, 0.4589, 0.3993]], "relaxed_in": "r²SCAN+rVV10", "starting_structure": "a measured one from the Crystallography Open Database", "before_relaxation": {"space_group": "Cmc2_1", "cell": {"a": 3.526, "b": 20.563, "c": 13.666}, "sites": [["Si", "4a", 0, 0.06, 0], ["Si", "4a", 0, 0.1707, 0.0422], ["Si", "4a", 0, 0.2019, 0.6147], ["Si", "4a", 0, 0.2048, 0.443], ["Si", "4a", 0, 0.4326, 0.9279], ["Si", "4a", 0, 0.4358, 0.0994], ["P", "4a", 0, 0.0003, 0.6423], ["P", "4a", 0, 0.1138, 0.3497], ["P", "4a", 0, 0.231, 0.9001], ["P", "4a", 0, 0.3104, 0.6447], ["P", "4a", 0, 0.3445, 0.1928], ["P", "4a", 0, 0.4588, 0.3975]]}}, "measured": ["Measured at an unlisted temperature: a = 3.526 Å, b = 20.563 Å and c = 13.666 Å (Li et al., CrystEngComm, 2017; COD 7229436). The relaxed volume is 0.7% larger. In the measured cell, the relaxed fractional coordinates put every atom within 0.04 Å of its measured place."], "notes_on_the_results": {"notes": ["Relaxed SiP: space group Cmc2_1, 24 atoms in the primitive cell, 20.78 Å³ per atom, 2.36 g/cm³", "Neighbours: Si1, Si2, Si3, Si4, Si5 and Si6 have 3 P at 2.26 to 2.30 Å and 1 Si at 2.34 Å [SiP₃, with angles of 101 to 115°]. P1, P2, P3, P4, P5 and P6 have 3 Si at 2.26 to 2.30 Å.", "The strongest bonds, judged by their lengths, form layers, and the shortest contact between those is P–P at 3.73 Å.", "Formation energy: −0.172 eV per atom, from Si (space group Fd-3m) and black P (space group Cmce; measured enthalpies usually start from red P or else from white P, which lies higher).", "Cohesive energy: 4.35 eV per atom, from free atoms. The elements' own are Si 4.82, P 3.55. The calculated values leave out spin–orbit coupling, which lowers the cohesive energy of this crystal by 0.01 eV per atom, to 4.34. That estimate has only the changes in the elements' own cohesive energies.", "Magnetism: no moments survive from a start with parallel spins.", "Band gap (r²SCAN+rVV10): 1.41 eV, indirect, from a point near k = (0.07, 0.11, 0) to a point near k = (0.36, 0.93, 0). The least direct gap is 1.56 eV, at a point near k = (0, 0.28, 0). Here k is in the reciprocal axes of the conventional cell."]}, "run_times": {"this_calculation": ["r²SCAN+rVV10 single point (24 atoms, 20 k-points, spin-polarised): 3.0 min on 4 vCPUs (Intel Xeon).", "r²SCAN+rVV10 relaxation, 2 runs (24 atoms): 41 s (20 k-points, 7 steps) and 46 s (135 k-points, 2 steps) on 16 vCPUs.", "r²SCAN+rVV10 single point with band energies, 3 runs (24 atoms, 20 k-points): from 17 s (bands at 15 k-points) to 61 s (bands at 67 k-points) on 16 vCPUs (Intel Xeon), summing to 2.0 min.", "Together these used 68 vCPU-minutes."]}}